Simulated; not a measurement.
{"material": "amorphous TiO₂", "defect": "O vacancy", "method": "These results are calculated by density functional theory, in the hybrid HSE06 unless a key names another functional. The film is modelled by 6 periodic cells, with no surface, which were chosen from 8 for a low energy and a wide gap. First the learned potential PET-MAD-S 1.6 quenched them from the melt at about 50 K/ps, with springs to keep hot anions from pairing. r²SCAN then aged each by keeping whichever of over 100 local disturbances lowered it, and r²SCAN+rVV10 relaxed it to zero stress. Plain r²SCAN then relaxed its atoms once more. Each site is a random O atom of a cell. The film only relaxes about the defect, and isn't melted or annealed with it. The search can move the defect by a bond or more, and to another place at each charge. Our plane-wave PAW DFT code relaxed each charge at fixed volume and spin, first in r²SCAN (500 eV) from distorted starts and from the neighbouring charges' structures, and then in HSE06 (450 eV) from the best of those, at Γ. Spin–orbit coupling and zero-point motion are left out. Charged cells have Kumagai and Oba's correction, and vertical levels that of Gake et al., both in our own code, with the film's dielectric constants from perturbation theory in r²SCAN, at Γ in one to three of its cells.", "known_error": "In our tests, mostly on vacancies, H and main-group guests in oxides and nitrides, a site's thermodynamic level in HSE06 moved by 0.05 eV in VASP at the same structures (root mean square), by 0.2 in a cell four times as large, and by 0.2 with 60% more starts, which moved a mean of six sites by 0.1. Most hardly moved, and a few by 1 eV or more. Those starts moved HSE06's vertical levels by 0.4 eV, and formation energies in both HSE06 and r²SCAN by 0.2, apart from two sites in Si₃N₄. Where we compared them, HSE06's gaps of such cells lay from about 1.5 eV under measured ones (SiO₂ and AlN) to about 1 over (Nb₂O₅), so whether a level near an edge is in a real film's gap isn't settled.", "check_against_measurements": "In HSE06, eleven vertical levels in amorphous oxides were 0.9 eV from measured absorption, photoemission and detrapping energies (root mean square), which misses our bar of 0.6, though an absorption also has the attraction that these leave out. The error in a change was 1.2 eV, against 2.1 for predicting none. HSE06's thermodynamic levels in two silicate glasses failed against redox potentials in melts: under 80% of pairs were in order, and changes were worse than predicting none. A melt compensates each charge and these cells don't, and the errors follow the defect's charge, by about 1 eV for each unit.", "definitions": "A level is the Fermi level at which two relaxed charges are equal in energy, whatever barrier lies between them. A vertical level keeps the atoms of its first charge, and has no attraction between electron and hole. Each method's edges are its own highest filled and lowest empty levels of the same cell with nothing added. They can be tail states, and they and the film's own traps can lie on the miscoordinated atoms that a fast quench leaves. U is the level at which a charge gains an electron less that at which it loses one. It is given only at sites where every carrier is on or beside the defect, so its mean needn't be the difference of the mean levels. A carrier counts as spread if under about half of it lies in a sphere of 15 atoms' volume. So small a cell can't hold a shallow, hydrogen-like state. A state with no unpaired electron is spin-restricted. Each method has its own state of each charge, which is the lowest that it found, except that one with a spread carrier has to be 0.7 eV lower to count, and one with a carrier trapped elsewhere 0.5 eV. Charges that weren't tried can be lower, as the film itself can trap further carriers. A bond is any contact within 0.45 Å of the covalent radii's sum that no third atom bridges at over 80°. Formation energies have the Fermi level at the method's own valence edge, and exchange atoms with O₂ molecules. They leave out what the glass itself gained, where undoing the defect shows a gain. That as first relaxed is of the vacancy where it was made, with no search. An atom's spin or share is that in its Voronoi cell.", "charges_tried": ["+2", "+1", "0", "−1", "−2"], "site": "1 of 12", "place_angstrom": [1.54, 6.83, 1.8], "bonds_of_the_O_that_was_there_in_r2scan": "Ti at 1.77, Ti at 1.89 Å", "the_host_cells_atoms_by_number_of_bonds_in_r2scan": {"O": {"2": 14, "3": 55, "4": 3}, "Ti": {"4": 1, "5": 11, "6": 22, "7": 2}}, "structure_before_relaxing_made_from_the_r2scan_host": {"lattice_angstrom": [[10.664, 0.099, 0.021], [0.099, 10.546, 0.112], [0.021, 0.118, 11.075]], "positions_angstrom": {"O1": [8.8, 3.4, 10.56], "O2": [9.72, 7.33, 10.16], "O3": [4.75, 6.49, 8.78], "O4": [3.1, 1.81, 10.62], "O5": [5.94, 9.86, 2.09], "O6": [5.13, 2.06, 8.07], "O7": [6.82, 10.5, 8.27], "O8": [3.29, 4.92, 2.75], "O9": [7.16, 10.32, 5.16], "O10": [10.29, 5.09, 1.02], "O11": [1.79, 2.48, 8.04], "O12": [2.86, 7.14, 7.31], "O13": [4.77, 0.85, 5.67], "O14": [10.26, 10.37, 5.11], "O15": [7.7, 7.9, 4.35], "O16": [4.46, 7.49, 2.28], "O17": [3.17, 9.18, 0.49], "O18": [6.52, 1.99, 11.0], "O19": [8.03, 10.03, 11.21], "O20": [10.56, 7.24, 7.83], "O21": [1.97, 7.42, 9.89], "O22": [2.68, 9.36, 2.98], "O23": [3.44, 0.05, 8.22], "O24": [3.84, 6.53, 4.94], "O25": [1.55, 10.35, 9.68], "O26": [4.18, 1.03, 3.21], "O27": [5.15, 9.0, 4.48], "O28": [8.65, 10.0, 3.05], "O29": [9.84, 3.79, 7.91], "O30": [1.67, 1.27, 3.7], "O31": [7.6, 3.96, 4.65], "O32": [9.68, 2.14, 3.57], "O33": [9.09, 7.87, 1.73], "O34": [2.23, 4.7, 11.14], "O35": [9.08, 6.11, 3.54], "O36": [8.79, 5.57, 6.03], "O37": [9.51, 9.46, 8.94], "O38": [1.17, 9.17, 7.6], "O39": [0.3, 9.16, 2.86], "O40": [4.83, 3.27, 4.34], "O41": [8.1, 3.45, 1.87], "O42": [4.47, 4.78, 6.66], "O43": [0.3, 9.07, 0.34], "O44": [8.47, 1.62, 6.17], "O45": [6.2, 7.94, 11.08], "O46": [2.41, 3.32, 5.16], "O47": [3.74, 4.14, 9.2], "O48": [6.92, 1.63, 3.42], "O49": [5.19, 10.28, 10.47], "O50": [0.47, 2.68, 10.43], "O51": [5.61, 3.86, 1.54], "O52": [7.49, 5.64, 0.33], "O53": [6.21, 4.44, 9.73], "O54": [10.56, 7.53, 4.98], "O55": [2.18, 8.62, 5.2], "O56": [6.32, 6.72, 5.97], "O57": [9.71, 1.13, 1.04], "O58": [5.24, 8.75, 7.02], "O59": [1.5, 4.92, 8.7], "O60": [6.12, 5.5, 3.34], "O61": [4.41, 6.05, 11.19], "O62": [0.78, 4.79, 3.56], "O63": [0.85, 3.05, 1.94], "O64": [8.29, 8.88, 6.92], "O65": [8.31, 1.38, 9.09], "O66": [10.45, 3.67, 5.52], "O67": [1.2, 5.61, 6.14], "O68": [10.38, 1.09, 7.86], "O69": [7.39, 6.85, 8.74], "O70": [2.15, 0.57, 5.9], "O71": [7.06, 3.81, 7.34], "Ti72": [9.82, 2.92, 1.1], "Ti73": [3.1, 5.91, 9.79], "Ti74": [6.64, 3.42, 3.13], "Ti75": [5.33, 3.8, 8.12], "Ti76": [3.32, 10.65, 10.24], "Ti77": [4.73, 5.55, 1.94], "Ti78": [8.93, 7.76, 8.34], "Ti79": [7.44, 5.97, 4.61], "Ti80": [0.98, 4.05, 7.27], "Ti81": [3.41, 1.68, 4.71], "Ti82": [3.72, 8.1, 3.95], "Ti83": [9.38, 8.11, 3.58], "Ti84": [5.81, 10.7, 3.7], "Ti85": [1.64, 8.59, 1.57], "Ti86": [0.62, 2.85, 3.87], "Ti87": [0.65, 8.61, 9.5], "Ti88": [4.6, 6.89, 6.95], "Ti89": [1.29, 10.05, 4.34], "Ti90": [9.83, 2.5, 9.2], "Ti91": [6.24, 6.41, 10.04], "Ti92": [1.54, 0.41, 7.6], "Ti93": [1.39, 4.95, 1.73], "Ti94": [1.28, 7.54, 6.52], "Ti95": [9.12, 6.42, 0.58], "Ti96": [3.77, 4.58, 4.9], "Ti97": [5.05, 0.29, 7.38], "Ti98": [10.35, 5.62, 4.93], "Ti99": [9.4, 9.91, 1.3], "Ti100": [5.06, 8.83, 0.93], "Ti101": [8.68, 0.77, 4.37], "Ti102": [2.23, 3.2, 9.84], "Ti103": [8.46, 3.6, 6.33], "Ti104": [6.75, 8.65, 5.86], "Ti105": [7.0, 3.58, 0.18], "Ti106": [6.84, 0.49, 10.09], "Ti107": [8.76, 10.77, 7.73]}}, "gap_in_hse06_ev": 4.27, "gap_in_r2scan_ev": 3.01, "levels": [{"charges": "+2/+1", "above_valence_edge_in_hse06_ev": 3.48, "below_conduction_edge_in_hse06_ev": 0.79, "above_valence_edge_in_r2scan_ev": 2.78}, {"charges": "+1/0", "above_valence_edge_in_hse06_ev": 3.58, "below_conduction_edge_in_hse06_ev": 0.69, "above_valence_edge_in_r2scan_ev": 3.1, "notes_on_hse06": ["Here a carrier lies mainly on the film's atoms beyond the defect's first neighbours at charge 0, in a trap that the film has anyway or that the defect made, or the defect has moved."]}, {"charges": "0/−1", "above_valence_edge_in_hse06_ev": 3.6, "below_conduction_edge_in_hse06_ev": 0.67, "above_valence_edge_in_r2scan_ev": 2.8, "notes_on_hse06": ["Here a carrier lies mainly on the film's atoms beyond the defect's first neighbours at charge 0 and −1, in a trap that the film has anyway or that the defect made, or the defect has moved."]}, {"charges": "−1/−2", "above_valence_edge_in_hse06_ev": 3.87, "below_conduction_edge_in_hse06_ev": 0.4, "above_valence_edge_in_r2scan_ev": 2.95, "notes_on_hse06": ["Here a carrier lies mainly on the film's atoms beyond the defect's first neighbours at charge −1 and −2, in a trap that the film has anyway or that the defect made, or the defect has moved."]}], "vertical_levels": [{"from_charge": "+1", "to_charge": "+2", "above_valence_edge_in_hse06_ev": 2.39, "below_conduction_edge_in_hse06_ev": 1.88}], "neutral_formation_energy_as_first_relaxed_in_hse06_ev": 5.93, "neutral_formation_energy_as_first_relaxed_in_r2scan_ev": 5.75, "states_in_hse06": [{"charge": "+2", "unpaired_electrons": 0, "lowest_of_the_charges_tried_at_fermi_levels": "below 3.48 eV", "formation_energy_in_hse06_ev": -3.48, "formation_energy_in_r2scan_ev": -1.65, "correction_included_in_hse06_ev": -0.08, "O_atoms_that_moved_over_1.2_angstrom_and_may_have_moved_the_defect": 1, "unpaired_electrons_tried_in_either_method": [0], "starts": {"HSE06": 2, "r²SCAN": 10}, "largest_force_ev_per_angstrom": 0.03, "relaxed_positions_of_atoms_that_moved_over_0.15_angstrom": {"O2": [9.98, 7.39, 10.09], "O3": [4.92, 6.59, 8.8], "O4": [3.16, 2.02, 10.56], "O5": [6.02, 9.81, 2.23], "O9": [7.18, 10.21, 5.03], "O12": [2.86, 6.89, 7.7], "O15": [7.51, 7.81, 4.33], "O16": [4.1, 7.58, 2.28], "O17": [3.26, 9.45, 0.68], "O20": [10.42, 7.22, 7.49], "O21": [2.07, 7.62, 10.19], "O22": [2.02, 9.18, 3.13], "O23": [3.49, 0.11, 8.35], "O24": [3.78, 6.58, 5.08], "O25": [1.58, 10.5, 9.84], "O26": [4.06, 0.96, 3.29], "O27": [4.94, 9.0, 4.49], "O28": [9.07, 9.85, 3.06], "O30": [1.65, 1.38, 3.91], "O34": [2.18, 4.82, 11.03], "O35": [8.84, 5.97, 3.49], "O38": [1.3, 9.1, 7.89], "O39": [1.41, 6.74, 1.77], "O42": [4.64, 4.83, 6.65], "O43": [0.43, 9.14, 0.63], "O45": [6.18, 7.89, 11.29], "O46": [2.54, 3.43, 5.42], "O47": [3.71, 4.33, 9.11], "O54": [10.49, 7.52, 4.55], "O55": [2.15, 8.56, 5.45], "O56": [6.35, 6.74, 6.11], "O59": [1.36, 4.83, 8.54], "O60": [5.87, 5.51, 3.49], "O69": [7.52, 6.96, 8.91], "O70": [2.21, 0.51, 6.03], "Ti73": [3.2, 6.03, 9.76], "Ti76": [3.39, 10.85, 10.36], "Ti80": [1.04, 3.95, 7.09], "Ti82": [3.53, 8.07, 4.06], "Ti83": [9.11, 7.89, 3.47], "Ti85": [1.9, 8.43, 1.47], "Ti86": [0.49, 2.82, 3.79], "Ti87": [0.77, 8.75, 9.72], "Ti89": [1.35, 10.18, 4.74], "Ti92": [1.56, 0.39, 7.78], "Ti94": [1.43, 7.4, 6.74], "Ti95": [9.24, 6.41, 0.44], "Ti102": [2.18, 3.34, 9.73]}}, {"charge": "+1", "unpaired_electrons": 1, "carriers": "on or beside the defect", "lowest_of_the_charges_tried_at_fermi_levels": "above 3.48 eV and below 3.58 eV", "formation_energy_in_hse06_ev": 0.0, "formation_energy_in_r2scan_ev": 1.14, "correction_included_in_hse06_ev": -0.08, "O_atoms_that_moved_over_1.2_angstrom_and_may_have_moved_the_defect": 1, "atoms_with_most_spin": [{"atom": "Ti85", "spin": 0.79, "from_where_the_vacancy_was_made_angstrom": 1.6, "bonds": "O at 1.85, O at 1.93, O at 2.01, O at 2.03, O at 2.28, O at 2.35 Å"}], "other_minima": [{"uncorrected_energy_over_this_in_hse06_ev": 0.34, "unpaired_electrons": 1}], "unpaired_electrons_tried_in_either_method": [1], "starts": {"HSE06": 3, "r²SCAN": 19}, "largest_force_ev_per_angstrom": 0.021, "relaxed_positions_of_atoms_that_moved_over_0.15_angstrom": {"O2": [10.05, 7.34, 10.07], "O3": [4.95, 6.61, 8.8], "O4": [3.18, 2.09, 10.56], "O5": [6.01, 9.83, 2.23], "O9": [7.16, 10.2, 5.03], "O12": [2.86, 6.87, 7.78], "O15": [7.53, 7.81, 4.35], "O16": [4.05, 7.58, 2.24], "O17": [3.29, 9.64, 0.78], "O20": [10.38, 7.21, 7.42], "O21": [2.15, 7.67, 10.33], "O22": [2.07, 9.21, 3.22], "O23": [3.5, 0.1, 8.37], "O24": [3.77, 6.59, 5.12], "O25": [1.6, 10.55, 9.87], "O26": [4.06, 1.0, 3.3], "O27": [4.88, 9.01, 4.47], "O28": [9.07, 9.82, 3.06], "O29": [9.83, 3.68, 7.79], "O30": [1.64, 1.39, 3.96], "O31": [7.46, 3.89, 4.64], "O32": [9.57, 2.02, 3.56], "O33": [9.11, 7.8, 1.57], "O34": [2.17, 4.87, 11.02], "O35": [8.83, 5.95, 3.49], "O38": [1.3, 9.07, 7.95], "O39": [1.27, 6.69, 1.82], "O42": [4.64, 4.84, 6.67], "O43": [0.35, 9.17, 0.59], "O45": [6.14, 7.91, 11.27], "O46": [2.54, 3.43, 5.49], "O47": [3.7, 4.36, 9.1], "O54": [10.49, 7.5, 4.51], "O55": [2.13, 8.52, 5.52], "O56": [6.35, 6.73, 6.12], "O59": [1.31, 4.81, 8.53], "O60": [5.87, 5.55, 3.48], "O69": [7.55, 6.98, 8.94], "O70": [2.23, 0.47, 6.05], "Ti73": [3.23, 6.05, 9.79], "Ti76": [3.39, 10.92, 10.39], "Ti80": [1.04, 3.91, 7.07], "Ti82": [3.48, 8.09, 4.03], "Ti83": [9.11, 7.87, 3.44], "Ti84": [5.7, 10.68, 3.8], "Ti85": [2.0, 8.34, 1.39], "Ti86": [0.46, 2.79, 3.78], "Ti87": [0.78, 8.77, 9.85], "Ti89": [1.37, 10.13, 4.74], "Ti92": [1.58, 0.34, 7.8], "Ti94": [1.44, 7.39, 6.8], "Ti95": [9.26, 6.39, 0.43], "Ti100": [5.09, 8.97, 1.0], "Ti102": [2.16, 3.38, 9.72]}}, {"charge": "0", "unpaired_electrons": 2, "carriers": "some trapped elsewhere in the film", "lowest_of_the_charges_tried_at_fermi_levels": "above 3.58 eV and below 3.60 eV", "formation_energy_in_hse06_ev": 3.58, "formation_energy_in_r2scan_ev": 4.24, "O_atoms_that_moved_over_1.2_angstrom_and_may_have_moved_the_defect": 1, "atoms_with_most_spin": [{"atom": "Ti107", "spin": 0.86, "from_where_the_vacancy_was_made_angstrom": 7.2, "bonds": "O at 1.95, O at 2.02, O at 2.07, O at 2.08, O at 2.16, O at 2.21 Å"}, {"atom": "Ti85", "spin": 0.8, "from_where_the_vacancy_was_made_angstrom": 1.6, "bonds": "O at 1.85, O at 1.94, O at 2.02, O at 2.03, O at 2.29, O at 2.32 Å"}], "other_minima": [{"uncorrected_energy_over_this_in_hse06_ev": 0.61, "unpaired_electrons": 0, "carriers": "on or beside the defect"}, {"uncorrected_energy_over_this_in_hse06_ev": 2.38, "unpaired_electrons": 0, "carriers": "on or beside the defect"}], "unpaired_electrons_tried_in_either_method": [0, 2], "starts": {"HSE06": 4, "r²SCAN": 24}, "largest_force_ev_per_angstrom": 0.019, "relaxed_positions_of_atoms_that_moved_over_0.15_angstrom": {"O2": [10.02, 7.22, 10.16], "O3": [4.94, 6.58, 8.79], "O4": [3.18, 2.08, 10.56], "O5": [6.04, 9.83, 2.27], "O10": [10.23, 4.94, 1.01], "O12": [2.86, 6.87, 7.77], "O14": [10.29, 10.39, 5.28], "O15": [7.53, 7.83, 4.35], "O16": [4.03, 7.59, 2.24], "O17": [3.3, 9.63, 0.77], "O20": [10.44, 7.18, 7.53], "O21": [2.13, 7.65, 10.31], "O22": [2.03, 9.2, 3.21], "O23": [3.53, 0.12, 8.37], "O24": [3.76, 6.59, 5.1], "O25": [1.63, 10.54, 9.87], "O27": [4.83, 9.04, 4.45], "O28": [9.09, 9.85, 3.08], "O29": [9.82, 3.68, 7.8], "O30": [1.64, 1.36, 3.94], "O34": [2.16, 4.86, 11.03], "O35": [8.86, 5.98, 3.47], "O37": [9.66, 9.4, 9.09], "O38": [1.33, 9.09, 7.92], "O39": [1.25, 6.69, 1.81], "O43": [0.36, 9.16, 0.59], "O45": [6.12, 7.9, 11.3], "O46": [2.49, 3.41, 5.42], "O47": [3.69, 4.35, 9.11], "O54": [10.49, 7.53, 4.57], "O55": [2.11, 8.53, 5.51], "O59": [1.31, 4.82, 8.56], "O60": [5.91, 5.58, 3.42], "O69": [7.52, 6.99, 8.97], "O70": [2.24, 0.48, 6.03], "Ti73": [3.21, 6.06, 9.77], "Ti76": [3.43, 10.92, 10.38], "Ti78": [9.09, 7.78, 8.49], "Ti80": [1.01, 3.93, 7.1], "Ti82": [3.45, 8.09, 4.02], "Ti83": [9.12, 7.93, 3.48], "Ti84": [5.71, 10.68, 3.84], "Ti85": [2.01, 8.32, 1.38], "Ti87": [0.77, 8.82, 9.84], "Ti89": [1.33, 10.13, 4.75], "Ti92": [1.59, 0.35, 7.79], "Ti94": [1.44, 7.39, 6.81], "Ti100": [5.12, 9.01, 1.0], "Ti102": [2.14, 3.37, 9.73], "Ti104": [6.81, 8.59, 5.99], "Ti107": [8.89, 10.7, 7.65]}}, {"charge": "−1", "unpaired_electrons": 1, "carriers": "some trapped elsewhere in the film", "lowest_of_the_charges_tried_at_fermi_levels": "above 3.60 eV and below 3.87 eV", "formation_energy_in_hse06_ev": 7.18, "formation_energy_in_r2scan_ev": 7.04, "correction_included_in_hse06_ev": 0.17, "O_atoms_that_moved_over_1.2_angstrom_and_may_have_moved_the_defect": 1, "atoms_with_most_spin": [{"atom": "Ti107", "spin": -0.86, "from_where_the_vacancy_was_made_angstrom": 7.2, "bonds": "O at 1.96, O at 2.03, O at 2.06, O at 2.09, O at 2.14, O at 2.19 Å"}, {"atom": "Ti73", "spin": 0.83, "from_where_the_vacancy_was_made_angstrom": 3.7, "bonds": "O at 2.01, O at 2.05, O at 2.10, O at 2.14, O at 2.19, O at 2.19, O at 2.21 Å"}, {"atom": "Ti85", "spin": 0.81, "from_where_the_vacancy_was_made_angstrom": 1.6, "bonds": "O at 1.85, O at 1.94, O at 2.01, O at 2.04, O at 2.23, O at 2.38 Å"}], "trapped_pairs": [{"what": "a pair of electrons", "mainly_on": [{"atom": "Ti107", "share": 0.75, "from_where_the_vacancy_was_made_angstrom": 7.2, "bonds": "O at 1.96, O at 2.03, O at 2.06, O at 2.09, O at 2.14, O at 2.19 Å"}]}], "unpaired_electrons_tried_in_either_method": [1, 3], "starts": {"HSE06": 1, "r²SCAN": 25}, "largest_force_ev_per_angstrom": 0.037, "relaxed_positions_of_atoms_that_moved_over_0.15_angstrom": {"O2": [9.93, 7.24, 10.19], "O3": [4.98, 6.39, 8.65], "O4": [3.18, 2.04, 10.62], "O5": [6.08, 9.79, 2.23], "O6": [5.15, 2.18, 7.98], "O10": [10.22, 4.96, 1.02], "O12": [2.85, 6.97, 7.7], "O14": [10.31, 10.4, 5.32], "O15": [7.56, 7.84, 4.33], "O16": [4.07, 7.59, 2.18], "O17": [3.31, 9.63, 0.74], "O20": [10.46, 7.19, 7.59], "O21": [2.05, 7.73, 10.29], "O22": [2.03, 9.17, 3.18], "O23": [3.51, 0.17, 8.32], "O25": [1.62, 10.57, 9.83], "O27": [4.87, 9.01, 4.42], "O28": [9.13, 9.86, 3.12], "O35": [8.93, 6.0, 3.49], "O37": [9.61, 9.42, 9.07], "O38": [1.28, 9.16, 7.86], "O39": [1.24, 6.71, 1.83], "O43": [0.32, 9.21, 0.58], "O45": [6.06, 7.91, 11.17], "O54": [10.52, 7.55, 4.67], "O55": [2.17, 8.57, 5.49], "O60": [5.98, 5.58, 3.34], "O69": [7.51, 6.94, 8.93], "Ti73": [3.07, 6.01, 9.66], "Ti76": [3.43, 10.9, 10.35], "Ti78": [9.06, 7.77, 8.48], "Ti82": [3.47, 8.09, 3.97], "Ti83": [9.17, 7.94, 3.52], "Ti85": [1.98, 8.34, 1.32], "Ti87": [0.74, 8.86, 9.82], "Ti89": [1.33, 10.13, 4.73], "Ti92": [1.57, 0.39, 7.75], "Ti94": [1.41, 7.46, 6.77], "Ti97": [5.06, 0.45, 7.39], "Ti100": [5.11, 8.99, 0.97], "Ti102": [2.19, 3.38, 9.84], "Ti107": [8.86, 10.7, 7.64]}}, {"charge": "−2", "unpaired_electrons": 4, "carriers": "some trapped elsewhere in the film", "lowest_of_the_charges_tried_at_fermi_levels": "above 3.87 eV", "formation_energy_in_hse06_ev": 11.05, "formation_energy_in_r2scan_ev": 9.98, "correction_included_in_hse06_ev": 0.26, "O_atoms_that_moved_over_1.2_angstrom_and_may_have_moved_the_defect": 1, "atoms_with_most_spin": [{"atom": "Ti107", "spin": 0.86, "from_where_the_vacancy_was_made_angstrom": 7.2, "bonds": "O at 1.96, O at 2.03, O at 2.05, O at 2.06, O at 2.17, O at 2.17 Å"}, {"atom": "Ti85", "spin": 0.82, "from_where_the_vacancy_was_made_angstrom": 1.6, "bonds": "O at 1.85, O at 1.95, O at 2.02, O at 2.04, O at 2.25, O at 2.36 Å"}, {"atom": "Ti73", "spin": 0.82, "from_where_the_vacancy_was_made_angstrom": 3.7, "bonds": "O at 2.01, O at 2.05, O at 2.10, O at 2.11, O at 2.15, O at 2.16, O at 2.28 Å"}, {"atom": "Ti104", "spin": 0.66, "from_where_the_vacancy_was_made_angstrom": 6.9, "bonds": "O at 1.86, O at 1.96, O at 1.98, O at 2.00, O at 2.03, O at 2.39 Å"}], "other_minima": [{"uncorrected_energy_over_this_in_hse06_ev": 1.21, "unpaired_electrons": 0}], "unpaired_electrons_tried_in_either_method": [0, 2, 4], "starts": {"HSE06": 2, "r²SCAN": 26}, "largest_force_ev_per_angstrom": 0.041, "relaxed_positions_of_atoms_that_moved_over_0.15_angstrom": {"O2": [9.97, 7.24, 10.17], "O3": [4.95, 6.51, 8.74], "O4": [3.16, 2.04, 10.63], "O5": [6.04, 9.83, 2.25], "O9": [7.23, 10.26, 5.03], "O10": [10.22, 4.95, 1.01], "O12": [2.83, 6.93, 7.72], "O14": [10.32, 10.41, 5.28], "O15": [7.54, 7.84, 4.3], "O16": [4.06, 7.59, 2.23], "O17": [3.3, 9.62, 0.76], "O20": [10.45, 7.16, 7.57], "O21": [2.07, 7.72, 10.31], "O22": [2.07, 9.2, 3.2], "O23": [3.5, 0.14, 8.35], "O25": [1.6, 10.55, 9.85], "O27": [4.92, 9.01, 4.48], "O28": [9.15, 9.86, 3.08], "O30": [1.65, 1.33, 3.9], "O35": [8.91, 5.99, 3.49], "O37": [9.6, 9.41, 9.08], "O38": [1.27, 9.12, 7.89], "O39": [1.22, 6.71, 1.83], "O40": [4.64, 3.29, 4.35], "O43": [0.33, 9.19, 0.59], "O45": [6.08, 7.9, 11.23], "O46": [2.38, 3.34, 5.43], "O54": [10.5, 7.55, 4.64], "O55": [2.16, 8.55, 5.49], "O58": [5.08, 8.77, 7.08], "O59": [1.42, 4.87, 8.57], "O69": [7.51, 6.97, 8.95], "O70": [2.24, 0.49, 6.02], "Ti73": [3.08, 6.0, 9.66], "Ti76": [3.41, 10.9, 10.36], "Ti78": [9.05, 7.79, 8.45], "Ti80": [1.02, 3.93, 7.12], "Ti82": [3.5, 8.1, 4.01], "Ti83": [9.14, 7.94, 3.5], "Ti85": [1.99, 8.32, 1.36], "Ti87": [0.73, 8.82, 9.84], "Ti89": [1.35, 10.14, 4.74], "Ti92": [1.58, 0.36, 7.78], "Ti94": [1.41, 7.42, 6.77], "Ti96": [3.67, 4.62, 5.05], "Ti100": [5.11, 9.0, 0.99], "Ti102": [2.2, 3.39, 9.78], "Ti107": [8.86, 10.68, 7.65]}}]}